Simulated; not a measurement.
{"material": "perovskite BaTiO₃ with 2 Gd for Ba and 1 Ba vacancy in 8 formula units, in the lowest arrangement found, stress-free", "wanted": "its permittivity, soft modes and gap, as a capacitor's dielectric", "series": ["perovskite ATiO₃ with 2 Gd for A and 1 A vacancy in 8 formula units, in the lowest arrangement found, stress-free: A changes", "perovskite BaTiO₃ with 2 M for Ba and 1 Ba vacancy in 8 formula units, in the lowest arrangement found, stress-free: M changes", "perovskite BaMO₃ with 2 Gd for Ba and 1 Ba vacancy in 8 formula units, in the lowest arrangement found, stress-free: M changes"], "method": "Plane-wave PAW DFT in VASP 6.6.1 (a patched build, r10), at 0 K and without spin, in a neutral periodic cell, Ba₅Gd₂Ti₈O₂₄. It has a cutoff of 600 eV, mostly the GW potentials, a correction for Pulay stress, and 8 k-points, moved a quarter of a step off Γ. The 4f shell of Gd is held in the core. The learned potential PET-MAD relaxed all 6 distinct arrangements of the added and missing atoms. It then searched for distortions from 190 shaken starts, and PBEsol relaxed its lowest 3 minima and went on from the lowest. The arrangements had two searches, of which the second and longer favoured symmetric ones, and replaced the first only if PBEsol put it 3 meV per formula unit lower. Each functional relaxed the atoms and the lattice itself, and went on downhill wherever a vibration at Γ was unstable, alone or with a strain, whose stiffness was taken from the learned potential. So only distortions with this cell's period were tried. Force constants are by central differences: along all 114 directions in PBEsol, and along the soft and polar ones (15 in r²SCAN+rVV10 and 15 in the LDA) in the others, with PBEsol's between the rest. Optical permittivities and Born charges are by perturbation theory, which VASP doesn't have for meta-GGAs. So each permittivity that is labelled r²SCAN+rVV10 has that functional's structure and forces, but PBEsol's optical part and Born charges on that structure. For fields of 1 MV/cm, the atoms are relaxed at fixed strain under the field's forces on their zero-field Born charges, with the symmetry that the field leaves. Gaps are on a finer mesh through Γ. A hybrid's is for the r²SCAN+rVV10 structure, as PBEsol's gap there plus the hybrid's change from it on a coarse mesh. The dielectric-dependent hybrid is PBE0 with its share of exact exchange set to 1 over PBEsol's mean optical permittivity there.", "definitions": "Permittivities are relative and at fixed strain, for one domain with classical ions at 0 K, and have no part from moving walls, hopping defects or carriers. a, b and c are the conventional axes of the ideal perovskite structure, as this cell deforms them. Where it shears them, values along a, b and c are along the three perpendicular directions that lie nearest to them. A mean is a third of the trace. A numerical range is for every force constant being 0.1 eV/Å² stiffer or softer, and a permittivity is given as over a value where a direction that carries a dipole is too flat to resolve. The permittivity between two fields is the change in electric displacement over the change in field, each applied to the relaxed cell. An axis's soft mode is the lowest transverse vibration that gives at least a tenth of the ions' permittivity along it, or else the one that gives most. Where several give about a tenth, a slight change in the forces can change which that is. A negative frequency is an imaginary one. A polar distortion is one that allows a polarisation which the ions on their ideal sites wouldn't, and may be only a dopant's off-centring. Shifts are from the nearest ideal sites, less the anions' mean shift. Their polarisation has no part from the electrons, and includes that of the atoms that move around a dopant or vacancy, which isn't ferroelectricity. Space groups hold within 0.012 Å, and coordinations are Hoppe's effective ones. A cell's framework is the bonds of the cations on Ti's sites, up to 1.3 times each one's mean length. The cell counts as its phase while it keeps most of the ideal framework's bonds, gains few others, and keeps roughly its shape, so it may be tilted, distorted, or rebuilt around a dopant.", "known_errors": ["Against measurements, where the first method is judged by marks that were set beforehand. In these checks alone, a cell with any polar distortion counts as having a 1/ε of 0, since none of the measured crystals is ferroelectric.", "1/ε of titanates and KTaO₃ at room temperature, in r²SCAN+rVV10, PBEsol and the LDA: 5 values are off by a mean 46%, 61% and 32%, or with signs −43%, −61% and −12% (mark 20%). That misses. Scored again afterwards, with each polar cell's own permittivity: 5 values are off by a mean 36%, 42% and 32%, or with signs −33%, −41% and −12%.", "1/ε of rutile, titanates and BaZrO₃ under 50 K, in r²SCAN+rVV10, PBEsol and the LDA: 6 values are off by a mean 32%, 49% and 31%, or with signs −27%, −49% and −2.7% (mark 20%). That misses.", "1/ε between undoped oxides or their axes, in r²SCAN+rVV10, PBEsol and the LDA: 20 changes are off by 23%, 24% and 26% of their mean size (mark 50%); the sign is right in 20, 20 and 20 of 20 (mark 80%). That passes. Scored again afterwards, with each polar cell's own permittivity: 20 changes are off by 24%, 26% and 26% of their mean size; the sign is right in 20, 19 and 20 of 20.", "1/ε with doping or alloying, in rutile, perovskites and MgO, where Al in rutile has only a sign, in r²SCAN+rVV10, PBEsol and the LDA: 7 changes are off by 132%, 122% and 136% of their mean size (mark 50%); the sign is right in 8, 5 and 7 of 10 (mark 80%). That misses. Scored again afterwards, with each polar cell's own permittivity: 7 changes are off by 62%, 72% and 63% of their mean size; the sign is right in 8, 6 and 7 of 10.", "Whether a crystal, alloy or strained film is ferroelectric when cold, in r²SCAN+rVV10, PBEsol and the LDA: it's right in 17, 15 and 17 of 19 (mark 80%). That passes.", "SrTiO₃'s permittivity between ±1 MV/cm at room temperature, from a fit that is probably extrapolated, and which of two directions in rutile a field lowers more, in r²SCAN+rVV10, PBEsol and the LDA: 1 value is off by 39%, 54% and 17%, or with signs 39%, 54% and 17% (mark 30%); the sign is right in 1, 1 and 1 of 1 (mark 100%). That misses.", "Undoped oxides' soft modes at room temperature, in r²SCAN+rVV10, PBEsol and the LDA: 11 values are off by a mean 17%, 27% and 15%, or with signs −14%, −27% and −9% (mark 15%). That misses.", "Undoped oxides' lattice constants at room temperature, in r²SCAN+rVV10, PBEsol and the LDA: 12 values are off by a mean 0.2%, 0.3% and 1.2%, or with signs −0.2%, −0.3% and −1.2% (mark 0.5%). That passes.", "Undoped oxides' optical permittivity, which for the first method is PBEsol's on its structure, in r²SCAN+rVV10, PBEsol and the LDA: 7 values are off by a mean 15%, 16% and 15%, or with signs 15%, 16% and 15% (mark 10%). That misses.", "Undoped oxides' gaps, mostly optical ones, in HSE06, the dielectric-dependent hybrid, r²SCAN+rVV10, PBEsol and the LDA: 18 values are off by a mean 8%, 6%, 29%, 42% and 40%, or with signs −2.6%, 3.0%, −29%, −42% and −40% (mark 10%); 11 changes are off by 38%, 20%, 38%, 48% and 43% of their mean size (mark 50%); the sign is right in 10, 11, 10, 9 and 10 of 11 (mark 80%). That passes.", "A ferroelectric cell's permittivity is that of one frozen domain. So a dopant or strain that makes it more polar can lower it here, and yet raise it at room temperature, by bringing the Curie point nearer. No such permittivity has a check against measurements.", "A finer k-mesh moved a soft mode's force constant by up to 0.1 eV/Å² in rutile, anatase and SrTiO₃, which is about 3% of a permittivity of 100, and 30% of one of 1,000. Equivalent axes can differ by as much. Four cases were repeated whole on finer meshes, which moved their gaps by under 1%.", "In the first 63 repeats in Quantum ESPRESSO, with other potentials, PBEsol's 1/ε differed by a median 3%. Soft crystals differed more: KTaO₃'s permittivity was about 330 here and 2,500 there, and BaO's 109 and 75.", "A doped cell is one arrangement, and not an average over them. So the arrangement, and the cell's shape, can decide the sign of a change, and of a trend with the share.", "The learned potential slightly favours polar forms. Of the first 135 cells that were searched again from another seed, two ended lower, by 1 and 4 meV per formula unit. "], "doubts": ["Some of these results are doubtful; see the notes after them."], "static_permittivity_along_a_b_c": {"r²SCAN+rVV10": [17.0, 60.0, 60.0], "PBEsol": [17.4, 58.9, 58.9], "LDA": [20.4, 64.2, 64.2]}, "mean_static_permittivity": {"r²SCAN+rVV10": 45.7, "PBEsol": 45.1, "LDA": 49.6}, "optical_permittivity_along_a_b_c": {"PBEsol on the r²SCAN+rVV10 structure": [5.07, 5.96, 5.96], "PBEsol": [5.05, 5.93, 5.93], "LDA": [5.33, 6.18, 6.18]}, "along c (the most polarisable axis in PBEsol)": {"static_permittivity's_numerical_range": {"r²SCAN+rVV10": [58.6, 61.5], "PBEsol": [57.5, 60.4], "LDA": [62.7, 65.8]}, "permittivity_between_fields_of_±1_MV_per_cm": {"r²SCAN+rVV10": 58.9, "PBEsol": 57.8, "LDA": 62.9}, "polarisation_gained_in_each_field_uC_per_cm2": {"r²SCAN+rVV10": [5.12, 5.12], "PBEsol": [5.03, 5.03], "LDA": [5.48, 5.48]}, "energy_stored_in_each_field_J_per_cm3": {"r²SCAN+rVV10": [2.54, 2.54], "PBEsol": [2.5, 2.5], "LDA": [2.72, 2.72]}}, "soft_mode_along_a_b_c_per_cm": {"r²SCAN+rVV10": [177, 186, 186], "PBEsol": [169, 184, 184], "LDA": [184, 186, 186]}, "its_share_of_the_ions'_permittivity": {"r²SCAN+rVV10": [0.26, 0.38, 0.38], "PBEsol": [0.27, 0.29, 0.29], "LDA": [0.3, 0.33, 0.33]}, "the_cell's_lowest_and_highest_optical_vibration_per_cm": {"PBEsol": [73, 808]}, "gap_eV": {"r²SCAN+rVV10": 2.33, "PBEsol": 1.94, "LDA": 1.9, "HSE06": 3.49, "dielectric-dependent hybrid": 3.56}, "dielectric-dependent_hybrid's_share_of_exact_exchange": 0.177, "space_group": {"r²SCAN+rVV10": "P4mm, with a polar distortion", "PBEsol": "P4mm, with a polar distortion", "LDA": "P4mm, with a polar distortion"}, "a_b_c_A": {"r²SCAN+rVV10": [4.193, 3.872, 3.872], "PBEsol": [4.199, 3.858, 3.858], "LDA": [4.065, 3.844, 3.844]}, "angles_deg": {"r²SCAN+rVV10": [90.0, 90.0, 90.0], "PBEsol": [90.0, 90.0, 90.0], "LDA": [90.0, 90.0, 90.0]}, "volume_per_formula_unit_A3": {"r²SCAN+rVV10": 62.87, "PBEsol": 62.5, "LDA": 60.06}, "mean_polar_shift_of_Ti_along_a_b_c_A": {"r²SCAN+rVV10": [-0.283, 0.0, 0.0], "PBEsol": [-0.292, 0.0, 0.0], "LDA": [-0.228, 0.0, 0.0]}, "polarisation_of_the_ions'_shifts_by_formal_charges_uC_per_cm2": {"r²SCAN+rVV10": 48.8, "PBEsol": 51.0, "LDA": 42.5}, "mean_angle_at_the_anions_that_join_octahedra_deg": {"r²SCAN+rVV10": 161.6, "PBEsol": 160.9, "LDA": 163.2}, "what_explains_them_in_r²SCAN+rVV10": {"by_element": {"Ba": {"mean_bond_A": 2.801, "shortest_bond_A": 2.624, "coordination": 11.2, "largest_shift_A": 0.17, "mean_PBEsol_born_charge_along_a_b_c_e": [2.97, 2.7, 2.7]}, "Gd": {"mean_bond_A": 2.426, "shortest_bond_A": 2.355, "coordination": 7.7, "largest_shift_A": 0.82, "mean_PBEsol_born_charge_along_a_b_c_e": [3.91, 4.01, 4.01]}, "Ti": {"mean_bond_A": 1.913, "shortest_bond_A": 1.79, "coordination": 4.8, "largest_shift_A": 0.34, "mean_PBEsol_born_charge_along_a_b_c_e": [4.64, 6.54, 6.54]}, "O": {"largest_shift_A": 0.38, "mean_PBEsol_born_charge_along_a_b_c_e": [-2.49, -3.08, -3.08]}}, "framework's_bonds": {"ideal": 48, "lost": 4, "new": 0}, "valence_edge": {"over_the_mean_potential_at_the_oxygen_cores_eV": 122.41, "elements'_shares": {"O": 0.98}}, "conduction_edge": {"over_the_mean_potential_at_the_oxygen_cores_eV": 124.75, "elements'_shares": {"Ti": 0.97}}}, "changes": {"from": "perovskite BaTiO₃, stress-free", "1000 over the mean static permittivity": {"r²SCAN+rVV10": 1.4, "PBEsol": 4.3, "LDA": 9.0, "methods_agree_on_the_sign": "yes"}, "the permittivity between fields of ±1 MV/cm along the most polarisable axis": {"r²SCAN+rVV10": 5.5, "PBEsol": -8.6, "LDA": -196.1, "methods_agree_on_the_sign": "no"}, "the gap, in eV": {"r²SCAN+rVV10": -0.42, "PBEsol": -0.38, "LDA": -0.23, "HSE06": -0.38, "dielectric-dependent hybrid": -0.32, "methods_agree_on_the_sign": "yes"}}, "r²SCAN+rVV10_structure": {"cell_A": [[8.386, 0.0, 0.0], [0.0, 7.744, 0.0], [0.0, 0.0, 7.744]], "fractional_positions": {"Ba": "0.9942 0.0000 0.5000; 0.9942 0.5000 0.0000; 0.4970 0.0000 0.5000; 0.4970 0.5000 0.0000; 0.4955 0.5000 0.5000", "Gd": "0.9244 0.5000 0.5000; 0.4163 0.0000 0.0000", "Ti": "0.2247 0.2554 0.2554; 0.2247 0.2554 0.7446; 0.2247 0.7446 0.2554; 0.2247 0.7446 0.7446; 0.7360 0.2374 0.2374; 0.7360 0.2374 0.7626; 0.7360 0.7626 0.2374; 0.7360 0.7626 0.7626", "O": "0.2511 0.2458 0.0000; 0.0147 0.2849 0.2849; 0.2511 0.0000 0.2458; 0.2748 0.2469 0.5000; 0.0147 0.2849 0.7151; 0.2511 0.0000 0.7542; 0.2511 0.7542 0.0000; 0.0147 0.7151 0.2849; 0.2748 0.5000 0.2469; 0.2748 0.7531 0.5000; 0.0147 0.7151 0.7151; 0.2748 0.5000 0.7531; 0.7754 0.2578 0.0000; 0.5199 0.2197 0.2197; 0.7754 0.0000 0.2578; 0.7488 0.2582 0.5000; 0.5199 0.2197 0.7803; 0.7754 0.0000 0.7422; 0.7754 0.7422 0.0000; 0.5199 0.7803 0.2197; 0.7488 0.5000 0.2582; 0.7488 0.7418 0.5000; 0.5199 0.7803 0.7803; 0.7488 0.5000 0.7418"}}, "notes_on_the_results": {"doubts": ["The functionals end in different forms of the perovskite cell, whose framework's bonds number 44 in r²SCAN+rVV10, 44 in PBEsol and 48 in the LDA.", "In r²SCAN+rVV10, PBEsol and the LDA the cell is polar, so its permittivity may be a frozen ferroelectric's, and far from that at room temperature."]}, "run_times": ["a search with the learned potential PET-MAD (39 atoms): 277 s on 16 vCPUs (AMD EPYC).", "a search with the learned potential PET-MAD (39 atoms): 307 s on 32 vCPUs (Intel Xeon).", "PBEsol relaxation in VASP, 5 runs (39 atoms): 395 to 1,216 s each on 32 vCPUs (AMD EPYC, Intel Xeon).", "PBEsol forces on displaced atoms in VASP, 3 runs (39 atoms): 1,853 to 2,190 s each on 32 vCPUs (AMD EPYC).", "r²SCAN+rVV10 relaxation in VASP, 2 runs (39 atoms): 903 to 1,507 s each on 32 vCPUs (AMD EPYC).", "PBEsol permittivity and Born charges by perturbation theory in VASP, 2 runs (39 atoms): 2,241 to 2,472 s each on 32 vCPUs (AMD EPYC, Intel Xeon).", "r²SCAN+rVV10 forces on displaced atoms in VASP, 3 runs (39 atoms): 1,471 to 1,855 s each on 32 vCPUs (AMD EPYC).", "r²SCAN+rVV10 relaxation under constant forces in VASP (39 atoms): 1,505 s on 32 vCPUs (AMD EPYC).", "r²SCAN+rVV10 levels on a fine mesh in VASP (39 atoms): 733 s on 32 vCPUs (Intel Xeon).", "PBEsol relaxation under constant forces in VASP (39 atoms): 263 s on 32 vCPUs (Intel Xeon).", "PBEsol levels on a fine mesh in VASP, 2 runs (39 atoms): 659 to 664 s each on 32 vCPUs (AMD EPYC, Intel Xeon).", "LDA relaxation in VASP (39 atoms): 503 s on 32 vCPUs (Intel Xeon).", "LDA forces on displaced atoms in VASP, 2 runs (39 atoms): 294 to 680 s each on 32 vCPUs (AMD EPYC, Intel Xeon).", "LDA permittivity and Born charges by perturbation theory in VASP (39 atoms): 1,193 s on 32 vCPUs (AMD EPYC).", "LDA relaxation under constant forces in VASP (39 atoms): 242 s on 32 vCPUs (Intel Xeon).", "LDA levels on a fine mesh in VASP (39 atoms): 382 s on 32 vCPUs (Intel Xeon).", "HSE06 single point in VASP (39 atoms): 982 s on 32 vCPUs (AMD EPYC).", "dielectric-dependent hybrid single point in VASP (39 atoms): 1,196 s on 32 vCPUs (Intel Xeon)."]}